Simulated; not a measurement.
{"formula": "Na3Ho2BiO6", "space_group": "C2/m", "property": "refractive index and optical absorption", "method": {"name": "r²SCAN by independent particles, moved to HSE06's gap, without excitons, local fields, phonons or spin–orbit coupling", "program": "Our DFT code (and our DFT code for the ground state's spin–orbit coupling)", "known_error": "We have no test with 4f electrons held in the core, and in our tests on 54 other crystals with direct gaps over 1.2 eV, it missed the refractive index measured below the gap by 3% on average."}, "notes": ["If p, d or f levels of Bi form a band edge, spin–orbit coupling mixes them, which can brighten a weak or forbidden transition, though not one that parity forbids, and can shrink the spread between polarisations. The 4f electrons of Ho are held in the core, so every transition from or to them is missing, and the real crystal can absorb light below these onsets.", "The onsets share the error of HSE06's gap. In our tests on 56 compounds of Tl, Pb or Bi, HSE06 without spin–orbit coupling missed the measured gap by 0.5 eV on average, and was usually too wide.", "Coordinates of k are in the reciprocal axes of the conventional cell.", "The remaining notes are on the crystal's structure and ground state.", "Ho is calculated as trivalent, with its 4f electrons held in the core, so their moment and levels are left out. Its PAW file is pslibrary's, regenerated with an added f projector that was set by agreement with VASP.", "The gap in r²SCAN is usually too narrow, but the 4f levels that are left out, above all Pr's and Tb's, can really lie inside a wide gap, and make the real one narrower still.", "With spin–orbit coupling a gap in r²SCAN is usually too narrow, so it needn't be nearer the real one than the gap without."], "structure": {"cell": {"a": 5.928, "b": 10.269, "c": 5.87, "beta": 109.72}, "sites": [["Na", "2a", 0, 0, 0], ["Na", "4g", 0, 0.3331, 0], ["Ho", "4h", 0, 0.1667, 0.5], ["Bi", "2d", 0, 0.5, 0.5], ["O", "4i", 0.2239, 0, 0.7192], ["O", "8j", 0.2469, 0.3255, 0.7169]], "relaxed_in": "r²SCAN", "starting_structure": "a calculated one from the Alexandria database"}, "values": {"refractive_index_at_long_wavelengths": 1.99, "electronic_permittivity": 3.98, "refractive_index_at_589_nm": 2.05, "refractive_index_at_589_nm_by_polarisation": {"perpendicular to the ab plane": 1.96, "along b": 2.09, "along a": 2.09}, "birefringence_at_long_wavelengths": 0.128, "birefringence_at_589_nm": 0.134, "abbe_number": 24, "onset_of_direct_absorption_at_1_per_μm_eV": 4.46, "onset_above_band_gap_eV": 0.05, "onset_of_direct_absorption_at_10_per_μm_eV": 4.49, "direct_absorption_at_589_nm_per_μm": 0, "efficiency_of_an_ideal_solar_cell_0.5_μm_thick_by_direct_absorption_percent": 0.0}, "ground_state": {"method": "r²SCAN", "program": "Our DFT code, and our DFT code for spin–orbit coupling", "energy_above_hull_meV_per_atom": 29, "magnetic_order_without_4f_moments": "none"}, "notes_on_the_results": {"notes": ["Every transition is moved up by 0.65 eV, which makes the least direct gap 4.46 eV, as in HSE06. The band gap in HSE06 is 4.41 eV, and without phonons nothing is absorbed between the two.", "The transition across r²SCAN's least direct gap, at a point near k = (0.19, 0.1, −0.54), is weak: its Kane energy 2|p|²/m is 0.68 eV, as a mean over polarisations. The first transition at that point whose mean Kane energy is 1 eV or more lies 1.51 eV higher. But absorption is strong just above that gap, so the transition across the least direct gap doesn't describe the edge.", "Some polarisation reaches 1 per μm at 4.46 eV, and at 4.63 eV all of them do, a spread of 0.17 eV. The first polarisation lies perpendicular to the ab plane and the last along b, 90° apart.", "Up to 11 eV, the mean ε₂, smoothed by 0.1 eV, has 5 peaks, of which the lowest in energy and the most prominent are 1.8 at 4.8 eV, 5.5 at 5.9 eV, 6.3 at 6.5 eV and 6.9 at 7.5 eV.", "The mean indices, the absorption, its onsets and the efficiency are from n and k averaged over the three principal polarisations, whose permittivities are the eigenvalues of the complex tensor. The electronic permittivity is the mean of those eigenvalues in the static limit, and so needn't be the mean index squared.", "Spin–orbit coupling, which is left out, narrows the least direct gap by an estimated 0.46 eV, and may move the onsets by as much. That estimate is from r²SCAN's gaps with and without the coupling, in our DFT code.", "The remaining notes are on the crystal's structure and ground state.", "The earlier builds can't add it with PAW files that hold 4f electrons in the core. The two runs' gaps are 3.32 eV with the coupling and 3.77 eV without it, and the gap that is given adds that change to the ground state's own."]}, "run_times": {"this_property": ["Our DFT code, HSE06 single point with band energies (12 atoms, 36 k-points, bands at 6 k-points): 63 s on 16 vCPUs (Intel Xeon).", "Our DFT code, r²SCAN single point with independent-particle optics (12 atoms, 96 k-points, 24-point k-mesh for the optics, 97 bands, k·p interpolation between the k-points): 53 s on 4 vCPUs (Intel Xeon).", "Our DFT code, r²SCAN single point with independent-particle optics (12 atoms, 96 k-points, 1 k-point for the optics, 32 empty bands): 23 s on 4 vCPUs (Intel Xeon).", "Together these used 22 vCPU-minutes."]}}